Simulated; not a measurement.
{"formula": "Sr2TiO4", "space_group": "I4/mmm", "property": "relaxed structure and ground state", "method": {"name": "revPBE+D3", "program": "dft", "in_general": "The crystal is relaxed with density functional theory in a plane-wave PAW code, using revPBE+D3, with spin. That is revPBE, a GGA functional, with the D3(BJ) correction for dispersion forces. DFT starts from a learned potential's guess (PET-MAD or PET-OMat) where that lies near the starting structure, and from the starting structure too where the guess goes far. A few collinear magnetic orders are tried wherever a moment survives, and the relaxation keeps the starting symmetry unless such an order lowers it. All this is at 0 K, for perfectly ordered crystals, without zero-point energy, spin–orbit coupling or a Hubbard U."}, "values": {"volume_Å3_per_atom": 13.59, "density_g_per_cm3": 5.01, "formation_energy_eV_per_atom": -3.07, "band_gap_eV": 2.06, "least_direct_gap_eV": 2.21, "magnetic_order": "none"}, "structure": {"cell": {"a": 3.89, "c": 12.576}, "sites": [["Sr", "4e", 0, 0, 0.3541], ["Ti", "2a", 0, 0, 0], ["O", "4c", 0, 0.5, 0], ["O", "4e", 0, 0, 0.159]], "relaxed_in": "revPBE+D3", "starting_structure": "a measured one from the Crystallography Open Database", "before_relaxation": {"space_group": "I4/mmm", "cell": {"a": 3.884, "c": 12.6}, "sites": [["Sr", "4e", 0, 0, 0.355], ["Ti", "2a", 0, 0, 0], ["O", "4c", 0, 0.5, 0], ["O", "4e", 0, 0, 0.152]]}}, "measured": ["Measured at an unlisted temperature: a = 3.884 Å and c = 12.600 Å (Miwa et al., Journal of the European Ceramic Society, 2007; COD 1517788). The relaxed volume is 0.1% larger. In the measured cell, the relaxed fractional coordinates put every atom within 0.09 Å of its measured place."], "notes_on_the_results": {"notes": ["Relaxed Sr₂TiO₄: space group I4/mmm, 7 atoms in the primitive cell, 13.59 Å³ per atom, 5.01 g/cm³", "Neighbours: Sr has 9 O (1 at 2.45, 4 at 2.67 and 4 at 2.76 Å). Ti has 6 O (4 at 1.94 and 2 at 2.00 Å) [TiO₆ octahedron]. O1 has 2 Ti at 1.94 Å (180° apart) and 4 Sr at 2.67 Å. O2 has 1 Ti at 2.00 Å and 5 Sr (1 at 2.45 and 4 at 2.76 Å). The shortest Sr–Ti distance is 3.31 Å, Sr–Sr 3.67 Å and Ti–Ti 3.89 Å.", "Formation energy: −3.070 eV per atom, from fcc Sr (space group Fm-3m), ω-Ti (space group P6/mmm; revPBE+D3 puts this form 19 meV per atom lower than hcp Ti) and O₂ molecules.", "Magnetism: no moments survive from a start with parallel spins.", "Band gap (revPBE+D3): 2.06 eV, indirect, from the zone-boundary point k = (0.5, 0.5, 0) to Γ. The least direct gap is 2.21 eV, at Γ. Here k is in the reciprocal axes of the conventional cell."]}, "run_times": {"this_calculation": ["revPBE+D3 single point, 2 runs (7 atoms): 4 s (100 k-points, spin-polarised) and 8 s (400 k-points) on 4 vCPUs (Intel Xeon).", "revPBE+D3 relaxation (7 atoms, 100 k-points, 7 steps): 7 s on 4 vCPUs (Intel Xeon).", "revPBE+D3 single point with band energies, 2 runs (7 atoms, 100 k-points): 2 s (bands at 60 k-points) and 4 s (bands at 14 k-points) on 4 vCPUs.", "s-dftd3, D3 dispersion energies at several volumes (7 atoms): 1 s on 4 vCPUs (AMD EPYC).", "Together these used 1.7 vCPU-minutes."]}}